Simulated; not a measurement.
{"formula": "Pt2TiAl", "space_group": "C2/m", "property": "plasma frequency and Fermi velocity", "method": {"name": "r²SCAN", "program": "The DFT code and BoltzTraP2 26.3.1", "known_error": "In our tests on 28 metals, its plasma frequencies missed the measured ones by 13% in the median and were mostly too high, most of all in the magnets Fe and FeSn, at 1.7 and 2.6 times the measured."}, "notes": ["BoltzTraP2 interpolated the bands from 650 irreducible k-points. The sums over the Fermi surface are at 300 K, without spin–orbit coupling. The plasma frequency is Drude's, unscreened. All electrons are taken to have one mean free path λ, which isn't calculated. Correlations that make electrons heavier are left out.", "These are the figures of the magnetic order that is given, and can change much with that order.", "The remaining notes are on the crystal's structure and ground state.", "r²SCAN can give a metal moments that are too large, or that the real one lacks, and can choose the wrong order."], "structure": {"cell": {"a": 8.446, "b": 6.887, "c": 4.141, "beta": 95.31}, "sites": [["Pt", "8j", 0.1227, 0.225, 0.25], ["Ti", "4i", 0.3893, 0, 0.2606], ["Al", "4i", 0.1396, 0, 0.7493]], "relaxed_in": "r²SCAN", "starting_structure": "a calculated one from the Alexandria database"}, "values": {"plasma_frequency_eV": 4.1, "rms_fermi_velocity_1e5_m_per_s": 5.26, "resistivity_times_mean_free_path_1e-16_ohm_m2": 16.7, "lowest_plasma_frequency_eV": 1.95, "highest_plasma_frequency_eV": 5.98, "resistivity_times_mean_free_path_along_best_axis_1e-16_ohm_m2": 8.53, "resistivity_times_mean_free_path_along_worst_axis_1e-16_ohm_m2": 56.1}, "ground_state": {"method": "r²SCAN", "program": "dft", "energy_above_hull_meV_per_atom": 40, "magnetic_order": "antiferromagnetic"}, "notes_on_the_results": {"notes": ["The plasma frequency is 5.98 eV at 19° from [10−1], 3.31 along b and 1.95 at 19° from [101], with a root mean square of 4.10. On their own k-mesh, these sums have 0.35 states per eV and atom at the Fermi level.", "The resistivity times λ is 8.53 × 10⁻¹⁶ Ω m² at 18° from [10−1], 22.7 along b and 56.1 at 20° from [101], with a harmonic mean of 16.7.", "The remaining notes are on the crystal's structure and ground state.", "Another structure of this formula, one built by analogy with a form of TiPt₂Zn, in space group Pmmn, lies 36 meV per atom below the crystal."]}, "run_times": {"this_property": ["r²SCAN single point with band energies, 6 runs (16 atoms, 360 k-points, spin-polarised): from 60 s (bands at 325 k-points) to 99 s (bands at 320 k-points) on 16 vCPUs (Intel Xeon), summing to 8.0 min.", "BoltzTraP2, band interpolation and Boltzmann transport, 3 runs (16 atoms): from 6 s (16 bands, 93 irreducible k-points) to 11 s (16 bands, 650 irreducible k-points) on 4 vCPUs (AMD EPYC), summing to 26 s.", "Together these used 2.2 vCPU-hours."]}}